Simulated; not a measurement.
{"formula": "Li2ZnSnSe4", "space_group": "Pc", "property": "Pockels effect", "method": {"name": "r²SCAN perturbation theory for χ⁽²⁾, the Raman tensors, the Born charges and the vibrations at Γ, in a clamped cell at 0 K and at low optical frequency", "program": "The DFT code, with our own scripts for combining those by Veithen, Gonze and Ghosez's formula", "known_error": "In our tests on ten bulk crystals with gaps over 1.5 eV in r²SCAN, a main entry was typically 16% from the measured one and 0.6 to 1.3 times it, but three or four times off against films of AlN and GaN, and other entries were rougher."}, "notes": ["r is in Voigt's notation, with x along a, y along b and z normal to both. Symmetry gives the entries that aren't listed, and all change sign in the inverted crystal.", "Each largest value is over all polarisations of the light and directions of the field. The field's sense, which isn't given, is the one that makes r positive, and its parts' signs follow that.", "A field E changes the refractive index n by −n³rE/2.", "The electrons' and the ions' parts are given for the six largest entries only.", "Where a cation has a lone pair, as Pb, Bi and Sn can, r²SCAN can greatly overstate the polar distortion, as it did in PbTiO₃ and Sn₂P₂S₆.", "The values leave out spin–orbit coupling.", "The remaining notes are on the crystal's structure and ground state.", "The gap in r²SCAN is typically 20 to 30% too narrow, by our tests."], "values": {"largest_r_pm_per_V": 3.46, "largest_n3r_pm_per_V": 44.4, "largest_n3r_over_the_permittivity_along_the_field_pm_per_V": 5.36, "of_the_largest_r": {"light_polarised": "at θ = 86° from z and φ = 0° from x", "field": "along a", "electrons_part_pm_per_V": 3.69, "ions_part_pm_per_V": -0.23, "clamped_permittivity_along_the_field": 8.29, "vibrations_that_give_most": [{"frequency_cm-1": 97, "part_pm_per_V": 0.74, "kinetic_energy": "57% on Se, 29% on Sn and 11% on Zn"}, {"frequency_cm-1": 195, "part_pm_per_V": 0.52, "kinetic_energy": "53% on Se and 44% on Zn"}, {"frequency_cm-1": 206, "part_pm_per_V": -0.44, "kinetic_energy": "51% on Zn and 46% on Se"}]}, "r_pm_per_V": {"r11": 3.43, "r21": -1.62, "r62": -1.61, "r31": -1.46, "r53": -1.31, "r42": -0.61, "r23": -0.48, "r51": 0.41, "r13": 0.26, "r33": 0.11}, "electrons_parts_pm_per_V": {"r11": 3.64, "r21": -1.62, "r62": -1.62, "r31": -1.38, "r53": -1.31, "r42": -0.68}, "ions_parts_pm_per_V": {"r11": -0.22, "r21": -0.01, "r62": 0.0, "r31": -0.08, "r53": 0.0, "r42": 0.07}, "refractive_indices_for_light_polarised": {"at θ = 1° from z and φ = 0° from x": 2.282, "along b": 2.341, "along a": 2.342}}, "structure": {"cell": {"a": 6.732, "b": 7.068, "c": 10.738, "beta": 128.78}, "sites": [["Li", "2a", 0, 0.1598, 0], ["Li", "2a", 0.2534, 0.335, 0.755], ["Zn", "2a", 0.7475, 0.3249, 0.2509], ["Sn", "2a", 0.4995, 0.1729, 0.5028], ["Se", "2a", 0.1166, 0.1822, 0.4982], ["Se", "2a", 0.382, 0.3277, 0.2515], ["Se", "2a", 0.6275, 0.1673, 0.0086], ["Se", "2a", 0.8689, 0.3455, 0.7507]], "relaxed_in": "r²SCAN", "starting_structure": "a measured one from the Crystallography Open Database"}, "ground_state": {"method": "r²SCAN", "program": "dft", "energy_above_hull_meV_per_atom": 0, "magnetic_order": "none"}, "notes_on_the_results": {"notes": ["The electrons' response keeps r²SCAN's own gap, which is about 2.1 eV on its k-mesh, though a mesh can miss the band edges. The cell is clamped, as above its acoustic resonances, so the part that a piezoelectric strain adds is left out.", "The product n³r is largest for about the same light and field as r.", "The ratio of n³r to the clamped permittivity along the field is largest for about the same light and field as r."]}, "run_times": {"this_property": ["r²SCAN DFPT Raman tensors and χ⁽²⁾ with their ground state (16 atoms, 48 k-points, 168-point k-mesh for the density and further k-points of its own for the field's response): 18 min on 16 vCPUs (Intel Xeon).", "r²SCAN DFPT Γ-point phonons, permittivity and Born charges with their ground state (16 atoms, 36 k-points, further k-points of its own for the field's response): 2.0 min on 16 vCPUs (AMD EPYC).", "Together these used 5.4 vCPU-hours."]}}